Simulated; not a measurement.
{"formula": "Ru2Si", "space_group": "Cm", "property": "plasma frequency and Fermi velocity", "method": {"name": "r²SCAN", "program": "The DFT code and BoltzTraP2 26.3.1", "known_error": "In our tests on 28 metals, its plasma frequencies missed the measured ones by 13% in the median and were mostly too high, most of all in the magnets Fe and FeSn, at 1.7 and 2.6 times the measured."}, "notes": ["BoltzTraP2 interpolated the bands from 770 irreducible k-points. The sums over the Fermi surface are at 300 K, without spin–orbit coupling. The plasma frequency is Drude's, unscreened. All electrons are taken to have one mean free path λ, which isn't calculated. Correlations that make electrons heavier are left out."], "caution": "The crystal's structure or ground state is in some doubt; see the notes after the results.", "values": {"plasma_frequency_eV": 3.77, "rms_fermi_velocity_1e5_m_per_s": 3.36, "resistivity_times_mean_free_path_1e-16_ohm_m2": 13.1, "lowest_plasma_frequency_eV": 2.23, "highest_plasma_frequency_eV": 5.2, "resistivity_times_mean_free_path_along_best_axis_1e-16_ohm_m2": 7.73, "resistivity_times_mean_free_path_along_worst_axis_1e-16_ohm_m2": 27.8}, "structure": {"cell": {"a": 9.321, "b": 2.811, "c": 6.104, "beta": 96.69}, "sites": [["Ru", "2a", 0, 0, 0], ["Ru", "2a", 0.0904, 0, 0.5899], ["Ru", "2a", 0.3583, 0, 0.2962], ["Ru", "2a", 0.7274, 0, 0.9222], ["Si", "2a", 0.3804, 0, 0.6923], ["Si", "2a", 0.6385, 0, 0.2853]], "relaxed_in": "r²SCAN", "starting_structure": "a calculated one from the Alexandria database"}, "ground_state": {"method": "r²SCAN", "program": "dft", "energy_above_hull_meV_per_atom": 94, "magnetic_order": "none"}, "notes_on_the_results": {"notes": ["The plasma frequency is 5.20 eV along b, 3.26 at 19° from the normal to the ab plane and 2.23 at 19° from a, with a root mean square of 3.77. On their own k-mesh, these sums have 0.64 states per eV and atom at the Fermi level.", "The resistivity times λ is 7.73 × 10⁻¹⁶ Ω m² along b, 15.6 at 11° from the normal to the ab plane and 27.8 at 11° from a, with a harmonic mean of 13.1.", "The remaining notes are on the crystal's structure and ground state.", "Another structure of this formula, one from the Materials Project in space group Pnma, lies 54 meV per atom below the crystal."]}, "run_times": {"this_property": ["r²SCAN single point with band energies (6 atoms, 600 k-points, bands at 257 k-points): 22 s on 4 vCPUs (Intel Xeon).", "r²SCAN single point with band energies, 2 runs (6 atoms, 600 k-points): 8 s (bands at 320 k-points) and 12 s (bands at 770 k-points) on 16 vCPUs.", "BoltzTraP2, band interpolation and Boltzmann transport, 2 runs (6 atoms, 6 bands): 6 s (257 irreducible k-points) and 7 s (770 irreducible k-points) on 4 vCPUs (AMD EPYC).", "Together these used 7.7 vCPU-minutes."]}}